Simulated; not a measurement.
{"film": "amorphous Al₂O₃", "guest": "Cr", "charge": "+2", "method": "Plane-wave PAW DFT in our DFT code, at Γ, in fixed periodic cells with one added atom of the guest. Many starts were proposed by a learned potential, and r²SCAN found every structure here, with a cutoff of 330 eV, coarse grids and a held total spin. Energies are single points at those structures, with a free spin and the program's search for lower electronic states, in r²SCAN, r²SCAN+rVV10 and PBEsol at 570 eV, and in HSE06 and DD-PBE0 at 510 eV. (The cutoffs are smooth, and the program's warnings quote their upper ends, 10% higher.) Another method may prefer another site, spin or path than r²SCAN's. DD-PBE0 is PBE0 with 1/ε∞ of exact exchange, here 0.36. A full shell with a wide gap was tested for a magnetic state only in r²SCAN. There is no spin–orbit coupling, and no thermal or zero-point term. A cell's highest filled and lowest empty Kohn–Sham levels are given where they lie at the guest, shifted for its images, which can put them outside the gap.", "cells": "The film is modelled by 6 periodic cells, with no surface, which were chosen from 8 for a low energy and a wide gap. First the learned potential PET-MAD-S 1.6 quenched them from the melt at a median rate of about 60 K/ps, with springs to keep hot anions from pairing. r²SCAN, in an earlier build of our DFT code, then aged each by keeping whichever of over 100 local disturbances lowered it, and r²SCAN+rVV10 relaxed it to zero stress. This record uses 4 of them.", "check_against_measurements": "This film and charge haven't been checked. In the method's main check, which it missed, singly charged ions' barriers in SiO₂ and As₂Se₃ were about a quarter too low. Six looser comparisons were from 56% too low to 31% too high, and four disputed or doubtful measurements were missed by factors of 2 to 9.", "known_errors": "Cells' barriers scatter by a median 21% of their mean. A missed chain leaves a barrier too high, and a missed site too low. Searched twice as hard from another seed, 11 barriers under 2.8 eV moved by a mean of 7% (37% at worst). Higher ones are usually too high: 11 moved by a mean of 12% (39% at worst), mostly downwards. The RPA, at r²SCAN's structures, differed from 113 full shells' barriers by a mean of 4%, and VASP's r²SCAN from 14 barriers by 1%. In cells four times as large, 9 barriers at charge +1 moved by a mean of 1.4%, and 3 other saddles weren't found again. Real films have rarer and deeper traps, and other defects, than a few small cells do.", "film_alone": {"atoms_in_a_cell": {"Al": 44, "O": 66}, "density_g_per_cm3": 3.18, "r²SCAN_permittivity_at_Γ_as_a_median_of_three_cells": {"static": 7.99, "optical": 2.79}, "gap_at_Γ_eV": {"r²SCAN": 4.46, "r²SCAN+rVV10": 4.38, "PBEsol": 3.7, "HSE06": 5.53, "DD-PBE0": 7.41}}, "definitions": "A cell's barrier is the highest top on the lowest chain of hops found that takes the guest from its lowest site to a site at least 10 Å away, and counts from the lowest site. The search, in r²SCAN, pulled the guest from the low sites in many directions, ran elastic bands between some of them, converged the saddles that mattered, and relaxed to both sides of each. The other methods were run only at the first site and r²SCAN's one or two highest tops, so they can miss their own highest. It's that atom's own barrier, with no field and no other defect. The charge is the whole cell's, and the barrier has no correction for its images. The film's strain energy is that of its atoms as they stand, with the guest taken away, over the untouched film. Its lasting change compares the last site with the first, each emptied and relaxed. Two of the film's atoms count as bonded up to 0.33 Å over their covalent radii's sum, unless both are Si, Ge, B or P and they share two or more N, O or C neighbours. A bond is listed as broken or made only if their distance also changes by over 0.5 Å, and a metal's contacts with metals, Si or Ge aren't listed.", "this_charge's_mean_energy_over_the_stablest_at_mid-gap_eV": {"r²SCAN": 0.0, "HSE06": 0.0}, "methods_spread_percent_of_r²SCAN's": 9, "methods_agree_on_the_cells'_order": false, "by_cell": {"cell 1": {"search": "7 paths that a learned potential proposed, 272 pulls and 9 bands met 102 sites and 29 converged saddles, in 8,369 force calls, of which the last 4,702 gained little or nothing.", "r²SCAN": {"lowest_site": {"film's_bonds_changed": {"broken": {"Al–O": 2}, "made": {"Al–O": 1}}, "guest's_Bader_charge_e": 1.44, "cell's_moment_μB": 4.0, "guest's_Hirshfeld_moment_μB": 3.66, "highest_filled_level": {"over_the_film's_valence_edge_eV": 0.95, "share_on_the_guest": 0.81}, "lowest_empty_level": {"over_the_film's_valence_edge_eV": 3.23, "share_on_the_guest": 0.71}, "film's_strain_energy_eV": 3.15}, "highest_top": {"distance_from_the_lowest_site_Å": 7.3, "film's_bonds_changed_since_then": {"broken": {"Al–O": 2}, "made": {"Al–O": 4}}, "neighbours_Å": "O 1.99, O 1.99, O 2.02, O 2.21, O 2.38", "guest's_Bader_charge_e": 1.37, "cell's_moment_μB": 4.0, "guest's_Hirshfeld_moment_μB": 3.52, "highest_filled_level": {"over_the_film's_valence_edge_eV": 1.3, "share_on_the_guest": 0.74}, "lowest_empty_level": {"over_the_film's_valence_edge_eV": 2.81, "share_on_the_guest": 0.72}, "film's_strain_energy_eV": 4.45}, "hops": [{"top_eV": 1.2, "next_site_eV": 0.58, "neighbours_there_Å": "O 1.92, O 1.97, O 1.98, O 1.99", "guest_moves_Å": 4.2, "film's_largest_move_Å": 0.9, "lesser_sites_passed": 3}, {"top_eV": 1.54, "next_site_eV": 0.68, "neighbours_there_Å": "O 2.04, O 2.04, O 2.10, O 2.13, O 2.63", "guest_moves_Å": 2.4, "film's_largest_move_Å": 0.3}, {"top_eV": 2.57, "next_site_eV": 1.69, "neighbours_there_Å": "O 2.04, O 2.06, O 2.11, O 2.43, O 2.50, O 2.51, Al 2.74", "guest_moves_Å": 4.0, "film's_largest_move_Å": 0.3, "lesser_sites_passed": 2}, {"top_eV": 2.72, "neighbours_at_the_top_Å": "O 1.96, O 1.97, O 2.17, O 2.18, O 2.32, O 2.40, Al 2.52", "next_site_eV": 2.08, "neighbours_there_Å": "O 1.90, O 1.93, O 1.97, O 1.98", "guest_moves_Å": 3.3, "film's_largest_move_Å": 1.6, "lesser_sites_passed": 6}, {"top_eV": 2.99, "neighbours_at_the_top_Å": "O 1.99, O 1.99, O 2.02, O 2.21, O 2.38", "next_site_eV": 0.4, "neighbours_there_Å": "O 2.01, O 2.04, O 2.17, O 2.19, O 2.58", "guest_moves_Å": 3.4, "film's_largest_move_Å": 1.6}, {"top_eV": 1.9, "neighbours_at_the_top_Å": "O 2.00, O 2.01, O 2.18", "next_site_eV": 1.39, "guest_moves_Å": 2.3, "film's_largest_move_Å": 0.6}], "film's_bonds_changed_at_the_end": {"broken": {"Al–O": 5}, "made": {"Al–O": 2}}, "lasting_change_in_the_film_eV": -0.15}}, "cell 2": {"search": "6 paths that a learned potential proposed, 563 pulls and 30 bands met 206 sites and 54 converged saddles, in 20,137 force calls, of which the last 5,026 gained little or nothing. It had gone on from a lower site that was found after it first ended.", "r²SCAN": {"lowest_site": {"film's_bonds_changed": {"broken": {"Al–O": 7}, "made": {"Al–O": 5}}, "neighbours_Å": "O 1.98, O 1.99, O 2.08, O 2.08, O 2.15", "guest's_Bader_charge_e": 1.43, "cell's_moment_μB": 4.0, "guest's_Hirshfeld_moment_μB": 3.47, "highest_filled_level": {"over_the_film's_valence_edge_eV": 1.48, "share_on_the_guest": 0.73}, "film's_strain_energy_eV": 2.16}, "highest_top": {"distance_from_the_lowest_site_Å": 7.4, "film's_bonds_changed_since_then": {"broken": {"Al–O": 10}, "made": {"Al–O": 8}}, "guest's_Bader_charge_e": 1.46, "cell's_moment_μB": 4.0, "guest's_Hirshfeld_moment_μB": 3.64, "highest_filled_level": {"over_the_film's_valence_edge_eV": 1.13, "share_on_the_guest": 0.76}, "lowest_empty_level": {"over_the_film's_valence_edge_eV": 2.52, "share_on_the_guest": 0.77}, "film's_strain_energy_eV": 4.68}, "hops": [{"top_eV": 1.45, "neighbours_at_the_top_Å": "O 1.95, O 2.02, O 2.06, O 2.08, O 2.16", "next_site_eV": 1.04, "guest_moves_Å": 0.2, "film's_largest_move_Å": 1.7}, {"top_eV": 3.1, "neighbours_at_the_top_Å": "O 1.89, O 1.90, O 1.95", "next_site_eV": 0.31, "neighbours_there_Å": "O 1.96, O 1.99, O 2.04, O 2.22, O 2.47", "guest_moves_Å": 3.9, "film's_largest_move_Å": 0.9, "lesser_sites_passed": 1}, {"top_eV": 2.96, "neighbours_at_the_top_Å": "O 1.91, O 1.97, O 2.04, O 2.31, O 2.64", "next_site_eV": 1.75, "neighbours_there_Å": "O 1.87, O 1.96, O 1.97, O 2.00", "guest_moves_Å": 4.0, "film's_largest_move_Å": 1.1, "lesser_sites_passed": 4}, {"top_eV": 3.49, "next_site_eV": 2.34, "neighbours_there_Å": "O 1.86, O 1.98, O 2.02", "guest_moves_Å": 4.2, "film's_largest_move_Å": 1.3, "lesser_sites_passed": 2}, {"top_eV": 3.75, "next_site_eV": 0.53, "neighbours_there_Å": "O 1.95, O 2.02, O 2.05, O 2.15, O 2.41", "guest_moves_Å": 3.1, "film's_largest_move_Å": 1.4}, {"top_eV": 2.9, "next_site_eV": 2.69, "guest_moves_Å": 2.8, "film's_largest_move_Å": 0.3, "lesser_sites_passed": 1}], "film's_bonds_changed_at_the_end": {"broken": {"Al–O": 6}, "made": {"Al–O": 7}}, "lasting_change_in_the_film_eV": 0.3}}, "cell 3": {"search": "13 paths that a learned potential proposed, 621 pulls and 21 bands met 177 sites and 63 converged saddles, in 20,702 force calls, of which the last 5,184 gained little or nothing. It had gone on from a lower site that was found after it first ended.", "r²SCAN": {"lowest_site": {"film's_bonds_changed": {"broken": {"Al–O": 15}, "made": {"Al–O": 14}}, "guest's_Bader_charge_e": 1.45, "cell's_moment_μB": 4.0, "guest's_Hirshfeld_moment_μB": 3.5, "highest_filled_level": {"over_the_film's_valence_edge_eV": 2.44, "share_on_the_guest": 0.75}, "film's_strain_energy_eV": 3.38}, "highest_top": {"distance_from_the_lowest_site_Å": 4.7, "film's_bonds_changed_since_then": {"broken": {"Al–O": 10}, "made": {"Al–O": 10}}, "neighbours_Å": "O 2.00, O 2.15, O 2.16, O 2.30, O 2.33, O 2.58, Al 2.61", "guest's_Bader_charge_e": 1.43, "cell's_moment_μB": 4.0, "guest's_Hirshfeld_moment_μB": 3.61, "highest_filled_level": {"over_the_film's_valence_edge_eV": 0.78, "share_on_the_guest": 0.78}, "lowest_empty_level": {"over_the_film's_valence_edge_eV": 2.41, "share_on_the_guest": 0.75}, "film's_strain_energy_eV": 3.2}, "hops": [{"top_eV": 3.29, "top_is": "the highest point of a pull or a band, as no saddle converged", "neighbours_at_the_top_Å": "O 1.90, O 1.92, O 2.11, O 2.14", "next_site_eV": 0.54, "neighbours_there_Å": "O 1.98, O 2.02, O 2.07, O 2.08, O 2.20", "guest_moves_Å": 0.0, "film's_largest_move_Å": 1.1, "lesser_sites_passed": 1}, {"top_eV": 1.52, "neighbours_at_the_top_Å": "O 1.93, O 1.96, O 2.14, O 2.36, O 2.63", "next_site_eV": 0.36, "guest_moves_Å": 0.1, "film's_largest_move_Å": 1.1, "lesser_sites_passed": 3}, {"top_eV": 1.19, "next_site_eV": 0.67, "guest_moves_Å": 0.6, "film's_largest_move_Å": 1.0}, {"top_eV": 3.7, "next_site_eV": 2.02, "guest_moves_Å": 3.9, "film's_largest_move_Å": 0.5, "lesser_sites_passed": 1}, {"top_eV": 3.7, "neighbours_at_the_top_Å": "O 2.00, O 2.15, O 2.16, O 2.30, O 2.33, O 2.58, Al 2.61", "next_site_eV": 2.15, "guest_moves_Å": 4.4, "film's_largest_move_Å": 0.7, "lesser_sites_passed": 2}, {"top_eV": 2.42, "neighbours_at_the_top_Å": "O 1.88, O 1.94, O 1.99, O 2.58", "next_site_eV": 1.17, "neighbours_there_Å": "O 1.98, O 1.99, O 2.13, O 2.14", "guest_moves_Å": 2.8, "film's_largest_move_Å": 0.9, "lesser_sites_passed": 2}], "film's_bonds_changed_at_the_end": {"broken": {"Al–O": 9}, "made": {"Al–O": 10}}, "lasting_change_in_the_film_eV": -1.03}}}, "doubts": ["Some of these results are doubtful; see the notes after them."], "notes_on_the_results": {"doubts": ["In cell 1 the guest leaves the film damaged, so a lower way probably exists, which may be a collective one."]}, "run_times": ["further relaxations at one charge, in r²SCAN at the searches' cutoff, in our DFT code, 4 runs (111 atoms): 88 to 133 s each on one H100.", "a stretch of the search for hops, in r²SCAN at the searches' cutoff, in our DFT code, 15 runs (111 atoms): 507 to 3,498 s each on one H100.", "searches for saddles and their ends with a learned potential, and not DFT, 12 runs (111 atoms): 207 to 509 s each on one shared H100.", "saddles from proposed paths, in r²SCAN at the searches' cutoff, in our DFT code, 6 runs (111 atoms): 75 to 229 s each on one H100.", "bands that could complete a lower chain, in r²SCAN at the searches' cutoff, in our DFT code, 6 runs (111 atoms): 29 to 91 s each on one H100.", "single points in r²SCAN, with the search for lower states, in our DFT code, 19 runs (110 to 111 atoms): 47 to 569 s each on 8 vCPUs (AMD EPYC 9755).", "single points in r²SCAN, then r²SCAN+rVV10, then PBEsol, with the search for lower states, in our DFT code, 9 runs (111 atoms): 123 to 264 s each on 8 vCPUs (AMD EPYC, AMD EPYC 9755).", "single points in HSE06, then DD-PBE0, with the search for lower states, in our DFT code, 9 runs (111 atoms): 25 to 55 s each on one H100.", "relaxations of the film with the guest taken out, in r²SCAN at the searches' cutoff, in our DFT code, 7 runs (110 atoms): 108 to 301 s each on 4 vCPUs (AMD EPYC 9755)."]}